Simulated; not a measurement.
{"formula": "GdBrF2", "space_group": "R-3m", "property": "magnetocrystalline anisotropy and orbital moments", "method": {"name": "r²SCAN with spin–orbit coupling, in the projected form, by second variation, and then self-consistently", "program": "dft", "known_error": "On insulators of Gd and Eu in our tests, the results that passed our checks missed the measured anisotropy by up to 0.4 meV for each such atom. r²SCAN has no unique form for spins that can tilt. On 60 random magnets with small cells, in the DFT code but with older PAW data and coarser k-meshes, the spin–orbit part in its multicollinear form, which we trust less, differed from the projected form's by a median of 21%, and had the other sign for 6."}, "notes": ["These values belong to the calculated collinear order, which may well not be the real one, and another order would have others.", "A half-filled f shell has next to no orbital moment, so its own anisotropy is small. In our tests on gadolinium and on compounds of it and of europium, the results that passed our checks missed the measured anisotropy by up to 0.4 meV for each such atom in insulators, in r²SCAN, and by up to 1.8 in metals, in PBEsol.", "The anisotropy is for 0 K, and includes the dipolar energy. We haven't tested the orbital moments against measurements.", "The remaining notes are on the crystal's structure and ground state.", "The gap of a halide in r²SCAN+rVV10 is typically 25 to 35% too narrow, by our tests.", "r²SCAN+rVV10 can choose the wrong magnetic order, or give one to a crystal that really has none."], "caution": "Some of these results are doubtful; see the notes after them.", "values": {"anisotropy_constant_MJ_per_m3": -0.6, "anisotropy_energy_meV_per_magnetic_atom": -0.27, "easy_plane_at_right_angles_to": "c", "direction_is_clear_of_the_known_error": false, "spin_magnetisation_T": 1.13, "orbital_moments_μB": {"spins along c": {"Gd": 0.016}, "spins along a": {"Gd": 0.015}}}, "structure": {"cell": {"a": 3.989, "c": 31.385}, "sites": [["Gd", "6c", 0, 0, 0.1125], ["Br", "6c", 0, 0, 0.2833], ["F", "6c", 0, 0, 0.1856], ["F", "6c", 0, 0, 0.4511]], "relaxed_in": "r²SCAN+rVV10", "starting_structure": "a calculated one, made by putting other elements into a structure from the Materials Project or the Crystallography Open Database and relaxing it with the learned potential PET-OMat"}, "ground_state": {"method": "r²SCAN+rVV10", "program": "dft", "energy_above_hull_meV_per_atom": 0, "magnetic_order": "ferromagnetic", "kind_of_order_is_decided_in_this_method": false}, "notes_on_the_results": {"notes": ["Spin–orbit coupling is added to the collinear state by second variation, and then self-consistently. In r²SCAN the spin moments within atomic spheres are Gd 6.87 μB. Without spin–orbit coupling, and on a rough k-mesh, the gap is about 3.5 eV. With the coupling, the narrowest in the self-consistent runs is 3.19 eV.", "The spins come out lying in the plane at right angles to c. Along c they cost 0.270 meV per magnetic atom more, so K = −0.60 MJ/m³. K is less than semilocal functionals can miss by for half-filled f shells, so which direction is easier isn't settled.", "In meV per magnetic atom, the energy along a less that along c is made of −0.142 from spin–orbit coupling in second variation, −0.001 from making it self-consistent and −0.126 from the dipolar fields between the atoms (without a sample's shape). Half the change in each element's spin–orbit energy is Gd −0.129, Br −0.021, F +0.001. That splits what two elements cause together equally between them, and would add up to the first part if second order were exact.", "Orbital moments are means over a site's atoms, projected on orthogonalised (Löwdin) atomic orbitals, in second variation, and positive where parallel to the atom's spin.", "The anisotropy field 2|K|/M would be 1.33 T, but no field, magnetic hardness or energy product is given as a value, since K's sign isn't settled.", "The dipolar part is summed over the spin density of the run without spin–orbit coupling. It leaves out each atom's field on itself, taking an atom to be all the points that lie nearest to it. With touching spheres as the atoms, it would be −0.124 meV per magnetic atom, in place of −0.126.", "In its projected form, r²SCAN sees the spin density only along the direction that is being tested, so a tilt of the spins away from that direction has no exchange field.", "The finest k-mesh has 800 points, with a smearing of 0.05 eV. The directions are compared by their free energies at that smearing. The PAW data and the cutoff, of 627 eV, are the defaults of the DFT code.", "The remaining notes are on the crystal's structure and ground state.", "The magnetic order is undecided, since the lowest states are too close to rank with confidence."]}, "run_times": {"this_property": ["r²SCAN single point (8 atoms, 100 k-points, spin-polarised): 6 s on 8 vCPUs (Intel Xeon).", "NumPy and SciPy, dipolar sum over the spin density: 3 s on 8 vCPUs (Intel Xeon).", "r²SCAN single point with force-theorem magnetic anisotropy, continued from the converged state, 2 runs (8 atoms, 100 k-points, spin-polarised): 13 s and 34 s (800-point k-mesh for the non-self-consistent bands) on 8 vCPUs (Intel Xeon).", "r²SCAN+SOC single point, 2 runs (8 atoms, 800 k-points, non-collinear): 54 s to 2.2 min each on 8 vCPUs (Intel Xeon).", "Together these used 32 vCPU-minutes."]}}